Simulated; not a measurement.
{"formula": "Rb2PbBr4", "space_group": "Pbam", "property": "orbital make-up of the electronic states", "method": {"name": "r²SCAN+rVV10, with Löwdin's projections of the states", "program": "our DFT code", "known_error": "In our tests on 61 crystals, our DFT code and VASP agreed within 0.05 eV on a centre and 1 point on a share nine times in ten, but another choice of orbitals often changes a share by 10 to 60% of itself, and typically moves a centre by 0.1 eV, or by 0.3 for an early metal's d and 0.7 for a metal's p."}, "notes": ["Our DFT code projects the states on free atoms' orbitals, made orthogonal by Löwdin's method, and our own script averages over energy, so counts and shares are approximate.", "A shell's centre is the mean energy of the middle 80% of its filled states, over all its element's atoms, and its marks are the means around their 10% and 90% points. Its count includes its share of the bonds, so a formally empty shell has one too.", "Energies are from the valence-band top, and states are counted down to −17 eV. A shell may have gaps between its marks, so its centre is a mean and needn't be a level. Weight in a distant band can pull a mark far out, and the centre too.", "The shares of the highest filled and the lowest empty state are means over any states that are degenerate with them. Those within 0.3 eV can differ, since a flatter band nearby can outweigh that state.", "The rest of the states lies in shells that aren't named, such as most elements' outer s, or in no orbital, as between the atoms. Most metals' empty p shells aren't projected on, so their neighbours' counts and shares take in part of that weight.", "These states are calculated without spin–orbit coupling, which would split Br 4p, Pb 6p and Rb 4p.", "The remaining notes are on the crystal's structure and ground state.", "Without spin–orbit coupling, the gap in r²SCAN+rVV10 of a halide of Tl or Pb is typically about 10% too narrow.", "With spin–orbit coupling a gap in r²SCAN+rVV10 is usually too narrow, so it needn't be nearer the real one than the gap without."], "values": {"filled_shells": {"Rb 4p": {"electrons_per_atom": 6.0, "centre_eV": -9.54, "lower_mark_eV": -9.6, "upper_mark_eV": -9.5}, "Pb 6s": {"electrons_per_atom": 2.0, "centre_eV": -6.43, "lower_mark_eV": -7.5, "upper_mark_eV": -0.6}, "Pb 6p": {"electrons_per_atom": 1.4, "centre_eV": null, "lower_mark_eV": null, "upper_mark_eV": -1.9}, "Br 4p": {"electrons_per_atom": 5.6, "centre_eV": -1.48, "lower_mark_eV": -2.5, "upper_mark_eV": -0.8}}, "shares_within_0.3_eV_of_the_valence_band_top_percent": {"Br 4p": 83, "Pb 6s": 16, "the rest": 1}, "shares_within_0.3_eV_of_the_conduction_band_bottom_percent": {"Pb 6p": 78, "Br 4p": 9, "the rest": 13}, "shares_of_the_highest_filled_state_percent": {"Br 4p": 83, "Pb 6s": 16, "the rest": 1}, "shares_of_the_lowest_empty_state_percent": {"Pb 6p": 75, "Br 4p": 7, "the rest": 17}}, "structure": {"cell": {"a": 8.509, "b": 13.34, "c": 4.679}, "sites": [["Rb", "4g", 0.0846, 0.3201, 0], ["Pb", "2b", 0, 0, 0.5], ["Br", "4g", 0.2224, 0.0537, 0], ["Br", "4h", 0.1355, 0.7939, 0.5]], "relaxed_in": "r²SCAN+rVV10", "starting_structure": "a calculated one from the Alexandria database"}, "ground_state": {"method": "r²SCAN+rVV10", "program": "our DFT code", "energy_above_hull_meV_per_atom": 11, "magnetic_order": "none"}, "notes_on_the_results": {"notes": ["Part of Pb 6p lies far down, among the s bands, which pull its lower mark down to −13.6 eV, and can pull its centre too, which comes out at −3.47 eV, so neither is given as a value.", "The highest energy at which Rb 4p holds most of the states is −9.39 eV, and the next band begins 2.15 eV above that."]}, "run_times": {"this_property": ["Our DFT code, r²SCAN+rVV10 single point with density of states (14 atoms, 54 k-points, 420-point k-mesh for the density of states): 20 s on 16 vCPUs (AMD EPYC)."]}}